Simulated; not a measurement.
{"formula": "InZrS2", "space_group": "P3m1", "property": "one free layer's structure and bands, and the energy to peel it off the crystal", "method": {"name": "r²SCAN+rVV10", "program": "dft", "known_error": "In our tests its exfoliation energies lay within the wide scatter of measurements for three crystals and 35% under the one measurement for a fourth, and of gapless layers only graphene has been compared, whose work function it put 0.3 eV too low."}, "notes": ["The layer is polar, so its work functions are for its lower face and then its upper one, by the heights in its structure.", "The layer's values leave out spin–orbit coupling.", "The layer was relaxed with about 14 Å of vacuum between its images, keeping its symmetry, and wasn't tested for distortions or unstable vibrations. Its cell is converged to about 0.3% by its stress, with any steps made between relaxations in fixed cells.", "The space group and the ground state are the bulk crystal's, as are the sizes of the errors in the later notes, though their warnings about the method hold for the layer too."], "caution": "Some of these results are doubtful; see the notes after them.", "structure": {"free_layer": {"layer_group_in_its_standard_setting": "p3m1", "cell": {"a": 3.585, "b": 3.585, "gamma": 120.0}, "columns": ["element", "x", "y", "height_Å"], "atoms": [["In", 0.0, 0.0, 2.869], ["Zr", 0.6667, 0.3333, -1.404], ["S", 0.3333, 0.6667, -2.869], ["S", 0.0, 0.0, 0.152]], "relaxed_in": "r²SCAN+rVV10"}, "bulk_crystal": {"cell": {"a": 3.566, "c": 8.644}, "sites": [["In", "1a", 0, 0, 0], ["Zr", "1b", "1/3", "2/3", 0.4955], ["S", "1a", 0, 0, 0.6723], ["S", "1c", "2/3", "1/3", 0.3187]], "relaxed_in": "r²SCAN+rVV10", "starting_structure": "a calculated one from the Alexandria database"}}, "values": {"exfoliation_energy_meV_per_Å2": 35.4, "exfoliation_energy_meV_per_atom": 98, "exfoliation_energy_from_a_better_stacking_meV_per_Å2": 37.7, "layer_band_gap_eV": 0.0, "layer_states_at_fermi_level_per_eV_per_atom": 0.43, "layer_work_function_eV": [5.25, 3.57], "layer_step_in_vacuum_level_eV": 1.69, "layer_magnetic_order": "none", "layer_thickness_between_outermost_nuclei_Å": 5.74, "layer_strain_when_freed_percent": 0.5, "layer_spacing_in_the_crystal_Å": 8.64, "shortest_contact_between_layers_Å": 3.44}, "ground_state": {"method": "r²SCAN+rVV10", "program": "dft", "energy_above_hull_meV_per_atom": 49, "magnetic_order": "none"}, "notes_on_the_results": {"notes": ["By an estimate from runs of rigid layers, the crystal would gain 2.3 meV/Å² by sliding its layers to another stacking.", "The shortest contact between the crystal's layers is In–S, which may be partly a chemical bond, unlike those in the van der Waals crystals of our tests.", "The remaining notes are on the crystal's structure and ground state.", "Another structure of this formula, one from Alexandria in space group P-3m1, lies 11 meV per atom below the crystal."]}, "run_times": {"this_property": ["r²SCAN+rVV10 single point, 7 runs (4 atoms): from 11 s (256 k-points, cell with vacuum) to 47 s (2,048 k-points) on 4 vCPUs (Intel Xeon), summing to 2.6 min.", "r²SCAN+rVV10 single point, 10 runs (4 atoms, 2,048 k-points): 20 to 41 s each on 16 vCPUs, summing to 4.3 min.", "r²SCAN+rVV10 relaxation in a fixed cell (4 atoms, 256 k-points, cell with vacuum, 5 steps): 21 s on 4 vCPUs (Intel Xeon).", "r²SCAN+rVV10 relaxation in a fixed cell, 2 runs (4 atoms, 256 k-points, cell with vacuum, 4 steps): 6 to 8 s each on 16 vCPUs (Intel Xeon).", "r²SCAN+rVV10 single point with band energies (4 atoms, 256 k-points, bands at 115 k-points, cell with vacuum): 20 s on 4 vCPUs (Intel Xeon).", "Together these used 86 vCPU-minutes."]}}